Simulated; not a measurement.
{"series": "A metal's adatom takes a ligand from the terrace and desorbs (the metal and its face: Ru on Ru(0001); the atoms of that element that it already has: 0; its other ligands, which are O atoms: 2; the atoms of that element on the cell's terrace: 4)", "what_changes": "the element that it takes", "about": "These values are gathered from the members' own records, and the series may have further members that aren't given here. A pair of members is compared in the methods that have both. The methods disagree on it if two put it in opposite orders, each by more than any stated margin, and it's otherwise too close to tell if one is within that margin. Signs are counted likewise. A percentage is null where the mean size is within the margin. Agreement between methods doesn't show that they're right.", "quantities": [{"quantity": "the reaction energy of the ligand's uptake, to the lowest adsorbed product found, in eV", "methods_and_checks": ["Plane-wave PAW DFT on slabs in the DFT code, with no zero-point terms. A learned potential proposed the structures, r²SCAN+rVV10 converged them, and any other method is a single point on those. This sort of step hasn't been checked against measurements. In a related check of 14 measured bonds of H, O, Cl and I atoms to metals, r²SCAN+rVV10 overbound by a mean 12% (28% in the four with a halogen), where RPBE erred by 5%. RPBE has no dispersion term, so can put a state that dispersion binds, as it does a large adsorbed molecule, far too high. The methods' agreement is therefore also counted without it."], "members": [{"member": "F", "note": "Its own record lists a doubt. It counts from a form of the surface 0.13 eV below the prepared one.", "r²SCAN+rVV10": -0.16, "rev-vdW-DF2": -0.23, "RPBE": -0.4}, {"member": "Cl", "note": "Its own record lists a doubt.", "r²SCAN+rVV10": 0.46, "rev-vdW-DF2": 0.43, "RPBE": 0.19}], "agreement": {"margin": 0.03, "all methods but RPBE": {"on_each_member's_sign": {"agree": 2, "disagree": 0}, "on_each_pair's_order": {"agree": 1, "disagree": 0}}, "all methods": {"on_each_member's_sign": {"agree": 2, "disagree": 0}, "on_each_pair's_order": {"agree": 1, "disagree": 0}}, "rev-vdW-DF2 against r²SCAN+rVV10": {"on_each_member's_sign": {"agree": 2, "disagree": 0}, "on_each_pair's_order": {"agree": 1, "disagree": 0}, "mean_difference": -0.05, "mean_absolute_difference_as_percent_of_the_mean_size": 16.1, "mean_absolute_difference_in_changes_between_members_as_percent_of_their_mean_size": 6.5}, "RPBE against r²SCAN+rVV10": {"on_each_member's_sign": {"agree": 2, "disagree": 0}, "on_each_pair's_order": {"agree": 1, "disagree": 0}, "mean_difference": -0.255, "mean_absolute_difference_as_percent_of_the_mean_size": 82.3, "mean_absolute_difference_in_changes_between_members_as_percent_of_their_mean_size": 4.8}}}, {"quantity": "the desorption energy of the lowest adsorbed product found, in eV", "methods_and_checks": ["Plane-wave PAW DFT on slabs in the DFT code, with no zero-point terms. A learned potential proposed the structures, r²SCAN+rVV10 converged them, and any other method is a single point on those. This sort of step hasn't been checked against measurements. In a related check of 14 measured bonds of H, O, Cl and I atoms to metals, r²SCAN+rVV10 overbound by a mean 12% (28% in the four with a halogen), where RPBE erred by 5%. RPBE has no dispersion term, so can put a state that dispersion binds, as it does a large adsorbed molecule, far too high. The methods' agreement is therefore also counted without it."], "members": [{"member": "F", "note": "Its own record lists a doubt.", "r²SCAN+rVV10": 4.97, "rev-vdW-DF2": 4.55, "RPBE": 3.07}, {"member": "Cl", "note": "Its own record lists a doubt.", "r²SCAN+rVV10": 4.9, "rev-vdW-DF2": 4.47, "RPBE": 2.85}], "agreement": {"margin": 0.03, "all methods but RPBE": {"on_each_member's_sign": {"agree": 2, "disagree": 0}, "on_each_pair's_order": {"agree": 1, "disagree": 0}}, "all methods": {"on_each_member's_sign": {"agree": 2, "disagree": 0}, "on_each_pair's_order": {"agree": 1, "disagree": 0}}, "rev-vdW-DF2 against r²SCAN+rVV10": {"on_each_member's_sign": {"agree": 2, "disagree": 0}, "on_each_pair's_order": {"agree": 1, "disagree": 0}, "mean_difference": -0.425, "mean_absolute_difference_as_percent_of_the_mean_size": 8.6, "mean_absolute_difference_in_changes_between_members_as_percent_of_their_mean_size": 14.3}, "RPBE against r²SCAN+rVV10": {"on_each_member's_sign": {"agree": 2, "disagree": 0}, "on_each_pair's_order": {"agree": 1, "disagree": 0}, "mean_difference": -1.98, "mean_absolute_difference_as_percent_of_the_mean_size": 40.0, "mean_absolute_difference_in_changes_between_members_as_percent_of_their_mean_size": 214.3}}}, {"quantity": "the reaction energy, to the product in the gas, in eV", "methods_and_checks": ["Plane-wave PAW DFT on slabs in the DFT code, with no zero-point terms. A learned potential proposed the structures, r²SCAN+rVV10 converged them, and any other method is a single point on those. This sort of step hasn't been checked against measurements. In a related check of 14 measured bonds of H, O, Cl and I atoms to metals, r²SCAN+rVV10 overbound by a mean 12% (28% in the four with a halogen), where RPBE erred by 5%. RPBE has no dispersion term, so can put a state that dispersion binds, as it does a large adsorbed molecule, far too high. The methods' agreement is therefore also counted without it."], "members": [{"member": "F", "note": "Its own record lists a doubt. It counts from a form of the surface 0.13 eV below the prepared one.", "r²SCAN+rVV10": 4.8, "rev-vdW-DF2": 4.33, "RPBE": 2.67}, {"member": "Cl", "note": "Its own record lists a doubt.", "r²SCAN+rVV10": 5.36, "rev-vdW-DF2": 4.89, "RPBE": 3.04}], "agreement": {"margin": 0.03, "all methods but RPBE": {"on_each_member's_sign": {"agree": 2, "disagree": 0}, "on_each_pair's_order": {"agree": 1, "disagree": 0}}, "all methods": {"on_each_member's_sign": {"agree": 2, "disagree": 0}, "on_each_pair's_order": {"agree": 1, "disagree": 0}}, "rev-vdW-DF2 against r²SCAN+rVV10": {"on_each_member's_sign": {"agree": 2, "disagree": 0}, "on_each_pair's_order": {"agree": 1, "disagree": 0}, "mean_difference": -0.47, "mean_absolute_difference_as_percent_of_the_mean_size": 9.3, "mean_absolute_difference_in_changes_between_members_as_percent_of_their_mean_size": 0.0}, "RPBE against r²SCAN+rVV10": {"on_each_member's_sign": {"agree": 2, "disagree": 0}, "on_each_pair's_order": {"agree": 1, "disagree": 0}, "mean_difference": -2.23, "mean_absolute_difference_as_percent_of_the_mean_size": 43.8, "mean_absolute_difference_in_changes_between_members_as_percent_of_their_mean_size": 33.9}}}]}